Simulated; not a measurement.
{"formula": "LaPtSbO6", "space_group": "P312", "property": "relaxed structure and formation energy", "method": {"name": "r²SCAN", "program": "dft", "known_error": "On oxides and halides in our tests, it missed measured formation enthalpies by 0.07 eV per atom and volumes by 1% on average. Its competing phases and elements may have used one too. Put on one zero, their energies agreed within 0.13 meV per atom in nine of ten, but about one magnetic run in fifty ended in another state."}, "notes": ["A learned potential took the relaxation's first steps, and DFT finished it. No distortion of lower symmetry was looked for, except any that an order of spins or orbitals brings, so the crystal may be unstable against one.", "The values with spin–orbit coupling rest on a further run, with no atom moved. All the others leave it out.", "The hull is built from a list of measured and predicted phases of these elements, in the same method. Most of those were relaxed by a learned potential and then loosely by DFT, which in a few left the potential's cell as it was.", "In our tests the cohesive energies of 22 transition metals missed by 0.4 eV per atom on average, and a compound carries its elements' errors in proportion.", "The formation energy is relative to double hcp La, fcc Pt, rhombohedral Sb and O₂ molecules.", "Our list of phases has no other structure of this formula, so none was compared.", "In our tests on compounds of Rh, Ir, Pd, Pt or Au with oxygen or a halogen, the gap in r²SCAN was typically 30 to 50% narrower than HSE06's, which may itself be too wide."], "values": {"formation_energy_eV_per_atom": -1.959, "energy_above_hull_meV_per_atom": 0, "cohesive_energy_eV_per_atom": 5.2, "band_gap_eV": 2.82, "gap_is_direct": false, "least_direct_gap_eV": 2.91, "density_g_per_cm3": 7.3, "volume_Å3_per_atom": 13.95, "magnetic_order": "none", "formation_energy_with_spin_orbit_eV_per_atom": -1.966, "band_gap_with_spin_orbit_eV": 2.73, "least_direct_gap_with_spin_orbit_eV": 2.78, "dimensions_of_bonding": 3, "is_polar": false, "nearest_neighbours_Å": {"Sb–O": 2.0, "Pt–O": 2.02, "La–O": 2.44}, "neighbours": {"La": "6 O at 2.44 Å [LaO₆ octahedron, angles 86 to 95°]", "Pt": "6 O at 2.02 Å [PtO₆ octahedron, angles 81 to 93°]", "Sb": "6 O at 2.00 Å [SbO₆ octahedron, angles 82 to 93°]", "O": "1 Sb at 2.00 Å, 1 Pt at 2.02 Å (Sb–O–Pt 99°) and 1 La at 2.44 Å"}, "shortest_distances_of_other_pairs_Å": {"Pt–Sb": 3.04}, "lowest_mixture_of_other_formulas": [{"formula": "LaSbO4", "space_group": "P2_1/c", "share_of_atoms": 0.667, "formation_energy_eV_per_atom": -2.58, "structure_is_from": "the Materials Project"}, {"formula": "PtO2", "space_group": "Pnnm", "share_of_atoms": 0.333, "formation_energy_eV_per_atom": -0.625, "structure_is_from": "the Materials Project"}], "energy_above_that_mixture_meV_per_atom": -30}, "structure": {"cell": {"a": 5.274, "c": 5.214}, "sites": [["La", "1a", 0, 0, 0], ["Pt", "1d", "1/3", "2/3", 0.5], ["Sb", "1f", "2/3", "1/3", 0.5], ["O", "6l", 0.3657, 0.0026, 0.2899]], "relaxed_in": "r²SCAN", "before_relaxation": {"source": "a calculated one, made by putting other elements into a structure from the Materials Project or the Crystallography Open Database and relaxing it with the learned potential PET-OMat", "space_group": "P312", "cell": {"a": 5.326, "c": 5.221}, "sites": [["La", "1a", 0, 0, 0], ["Pt", "1d", "1/3", "2/3", 0.5], ["Sb", "1f", "2/3", "1/3", 0.5], ["O", "6l", 0.3638, 0.0009, 0.2879]]}}, "notes_on_the_results": {"notes": ["Through its 6 O, La shares corners with 6 Pt and 6 Sb. Through its 6 O, Pt shares edges with 3 Sb, and corners with 6 La. Through its 6 O, Sb shares edges with 3 Pt, and corners with 6 La.", "The relaxed crystal is itself among the listed phases, one built by analogy with a form of LaTiSbO₆.", "No moments survive from a start with parallel spins.", "The band gap is indirect, from M to a point near k = (0.34, 0.31, 0.27). The least direct gap lies at a point near k = (0.47, 0.06, 0.5). Here k is in the reciprocal axes of the conventional cell."]}, "run_times": {"relaxation_and_ground_state": ["r²SCAN single point, 3 runs (9 atoms): from 6 s (4×4×4 k-mesh) to 14 s (7×7×7 k-mesh) on 4 vCPUs (AMD EPYC), summing to 31 s.", "r²SCAN relaxation (9 atoms, 81 k-points, 5 steps): 12 s on 4 vCPUs (AMD EPYC).", "r²SCAN single point with band energies, 3 runs (9 atoms, 81 k-points): from 8 s (bands at 25 k-points) to 13 s (bands at 67 k-points) on 4 vCPUs (AMD EPYC), summing to 30 s.", "r²SCAN+SOC single point with band energies (9 atoms, 4×4×4 k-mesh, bands at 11 k-points): 18 s on 4 vCPUs (AMD EPYC).", "Together these used 6.1 vCPU-minutes."]}}